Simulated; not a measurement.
{"material": "amorphous Hf₅₁La₄₉ oxide", "family": "amorphous high-κ oxides", "design": {"base": "La", "second": "Hf", "second_percent": 51, "third": null, "third_percent": 0, "fourth": null, "fourth_percent": 0, "nitrogen": 0}, "nominal_atomic_percent": {"Hf": 18.51, "La": 17.79, "O": 63.7}, "method": "The learned potential PET-MAD-S 1.6 cooled 6 melts of about 101 atoms (starting temperature 4400 to 4500 K) at 97 to 99 K/ps, with its pressure corrected to DFT's, to 45% of their starting temperature, and then to 300 K in a few ps. r²SCAN+rVV10 then relaxed each glass's atoms and volume at 0 K. Springs kept the hot anions from pairing. So fast a quench leaves more disorder than a real glass has, and the composition may really crystallise or unmix. VASP then calculated the cells in r²SCAN+rVV10 at one k-point, without spin. A cell counts as relaxed if no force is over 0.15 eV/Å. A learned potential proposes how the ions follow a strain or a field, and directions in which it slides are pinned. That can leave one cell's modulus a fifth too high. The moduli are Voigt's averages, an upper bound. Neighbours are counted within 1.32 times the cation's usual distance to its three nearest anions, and their means are over the cations. The mean bond length averages each kind of bond's median. The formation energy is from the elements' crystals and molecules, whose runs had their own cutoff and k-meshes, with no correction. The electrons' responses are plain r²SCAN's. The spectrum is of independent electrons on a finer mesh, with the empty bands raised by HSE06's shift. Tauc's line is fitted where α is 30,000 to 200,000 per cm, and no gap is given where it ends well below the cells' lowest transitions. The index is at 633 nm, from ε∞ in a finite field, with that spectrum's dispersion.", "check_against_measurements": {"summary": "Against measurements on dense films and bulk glasses of oxides and oxynitrides, this method's mean error, and its root-mean-square error in a change, were: density 1% low and 5% (45 cases); Young's modulus 18% low and 21% (29 cases); index 1% high and 3% (34 cases); dielectric constant κ 3% low and 37% (76 cases); Tauc gap 13% low and 23% (31 cases, and 1 with no value). Over amorphous materials of all sorts, they were 1% high and 2% for 50 bond lengths, and 1% high and 13% for 53 coordination numbers. No formation energy or thermal conductivity was compared.", "properties": {"density": {"bar": "met", "least_change_taken_as_resolved": "12%"}, "Young's modulus": {"bar": "missed, with an error in a change of 21% (23% among films), against a bar of 11% and 64% for predicting no change", "least_change_taken_as_resolved": "26%"}, "refractive index": {"bar": "missed, with an error in a change of 4.1% among films, against a bar of 3.5% and 19% for predicting no change", "least_change_taken_as_resolved": "7%"}, "dielectric constant κ": {"bar": "missed, with an error in a change of 37% (45% among films), against a bar of 15% and 90% for predicting no change", "least_change_taken_as_resolved": "57%"}, "Tauc gap": {"bar": "missed, with an error in a change of 23%, against a bar of 9% and 39% for predicting no change", "least_change_taken_as_resolved": "26%"}, "mean bond length": {"bar": "missed, with an error in a change of 2.7% among films, against a bar of 2% and 22% for predicting no change", "least_change_taken_as_resolved": "4%"}, "mean coordination number": {"bar": "missed, with an error in a change of 13% (15% among films), against a bar of 10% and 69% for predicting no change", "least_change_taken_as_resolved": "17%"}}}, "known_limit": "In the comparison with measurements, five of nine films with much La or Zr had a calculated κ of 1.6 to 1.8 times the measured one, though two of LaLuO₃ had a third too little. So a rise in κ that comes from adding either may not be real.", "density_g_per_cm3": {"mean": 7.755, "standard_error": 0.04, "cells": 6}, "youngs_modulus_gpa": {"mean": 105.022, "standard_error": 6.406, "cells": 6}, "refractive_index": {"mean": 2.067, "standard_error": 0.006, "cells": 4}, "static_dielectric_constant": {"mean": 22.824, "standard_error": 0.798, "cells": 4}, "tauc_gap_ev": {"mean": 5.445, "standard_error": 0.026, "cells": 4}, "mean_coordination": {"mean": 6.577, "standard_error": 0.034, "cells": 6}, "mean_bond_length_angstrom": {"mean": 2.31, "standard_error": 0.003, "cells": 6}, "formation_energy_ev_per_atom": {"mean": -3.766, "standard_error": 0.007, "cells": 6}, "reuss_lower_bound_on_youngs_modulus_gpa": 85.617, "neighbours": {"Hf": {"O": {"number": 5.929, "median_distance_angstrom": 2.085}}, "La": {"O": {"number": 7.25, "median_distance_angstrom": 2.5}}, "O": {"Hf": {"number": 1.72, "median_distance_angstrom": 2.085}, "La": {"number": 2.028, "median_distance_angstrom": 2.5}}}, "spectrum": {"note": "Near and below the gap it includes the defect states that so fast a quench leaves.", "photon_energy_ev": [4.4, 4.9, 5.4, 5.9, 6.4, 6.9, 7.4, 7.9, 8.4], "epsilon_2": [0.0, 0.0, 0.041, 0.351, 1.393, 3.183, 4.48, 4.752, 4.851]}, "notes_on_the_results": {"remarks": ["HSE06's highest filled and lowest empty levels at Γ, which may be a defect's, lie 5.16, 5.21, 5.23, 4.93 eV apart in the cells. It puts the six levels on each side of the gap 1.13 eV further apart, on average, than r²SCAN does.", "Tauc's line is fitted to the cells' mean r²SCAN spectrum of independent electrons, raised by that much, where α is 30,000 to 200,000 cm⁻¹. α first reaches 10,000 cm⁻¹ at 5.60 eV and 100,000 cm⁻¹ at 6.20 eV.", "The cells' own indices are 2.051, 2.081, 2.073, 2.064, and those cells' mean density is 7.763 g/cm³."]}, "run_times": ["melt and quench on the learned potential PET-MAD-S 1.6 (with VASP's single points, to correct its pressure), 4 runs (102 atoms): 7,450 to 8,497 s each on 4 vCPUs (AMD EPYC).", "r²SCAN+rVV10 relaxation in VASP, 6 runs (99 to 102 atoms): 528 to 1,577 s each on 16 vCPUs (AMD EPYC, Intel Xeon).", "r²SCAN response to a field in VASP, 4 runs (99 to 102 atoms): 2,200 to 4,049 s each on 16 vCPUs (AMD EPYC, Intel Xeon).", "r²SCAN+rVV10 force constants in VASP, 4 runs (99 to 102 atoms): 1,281 to 1,768 s each on 16 vCPUs (AMD EPYC).", "r²SCAN+rVV10 elastic constants in VASP, 6 runs (99 to 102 atoms): 1,437 to 4,310 s each on 16 vCPUs (AMD EPYC).", "HSE06 levels in VASP, 4 runs (99 to 102 atoms): 475 to 805 s each on 16 vCPUs (AMD EPYC, Intel Xeon).", "r²SCAN optical spectrum in VASP, 4 runs (99 to 102 atoms): 879 to 1,718 s each on 16 vCPUs (AMD EPYC, Intel Xeon).", "melt and quench on the learned potential PET-MAD-S 1.6, 2 runs (99 atoms): 11,687 to 11,914 s each on 4 vCPUs (AMD EPYC)."]}